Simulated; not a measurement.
{"formula": "LaCoSiN", "space_group": "P4/nmm", "property": "Bader charges", "method": {"name": "r²SCAN, with Bader's analysis of the density", "program": "our DFT code", "known_error": "In our tests on over 100 crystals, our DFT code's and VASP's mean charges of an element differed by 0.01 e in the median, and by about 0.3 e at most, in perchlorates, where our DFT code's match a calculation with all the electrons."}, "notes": ["A Bader charge is not an oxidation state: in a salt it's usually smaller, and in an alloy it also counts how the atoms share the space.", "Our own script averages the atoms' charges, and gives any maximum of the density on a bond between two like atoms of a non-metal or metalloid to those atoms.", "Electrons between the atoms, as in an electride, count as an atom's unless the density has a maximum there."], "values": {"mean_charges_e": {"La": 1.78, "Co": -0.61, "Si": 0.87, "N": -2.04}, "mean_basin_volumes_Å3": {"La": 19.4, "Co": 14.1, "Si": 10.9, "N": 15.8}}, "structure": {"origin_choice": 2, "cell": {"a": 3.829, "c": 8.21}, "sites": [["La", "2c", 0.25, 0.25, 0.3356], ["Co", "2a", 0.75, 0.25, 0], ["Si", "2c", 0.25, 0.25, 0.8566], ["N", "2c", 0.25, 0.25, 0.6399]], "relaxed_in": "r²SCAN", "starting_structure": "a calculated one from the Alexandria database"}, "ground_state": {"method": "r²SCAN", "program": "our DFT code", "energy_above_hull_meV_per_atom": 0, "magnetic_order": "none"}, "run_times": {"this_property": ["Our DFT code, r²SCAN single point with Bader charges (8 atoms, 726 k-points): 21 s on 4 vCPUs (AMD EPYC)."]}}